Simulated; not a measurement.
{"formula": "Sr2Se3", "space_group": "C2/c", "property": "spin–orbit splittings at the band edges", "method": {"name": "r²SCAN with spin–orbit coupling", "program": "dft", "known_error": "In our tests on 11 semiconductors with no atom heavier than tellurium, r²SCAN's split-off energies were typically 5% under the measured ones (in Carrier and Wei, arXiv:cond-mat/0403409), while its gaps are usually too narrow, and its spin splittings have had only one test against measurement (Sakano et al., arXiv:1205.3005)."}, "notes": ["The bands, and so the gap, were made self-consistent with spin–orbit coupling, with no atom moved.", "The crystal has an inversion, which with time reversal keeps every level twofold, so no band's spins are split.", "Coordinates of k are in the reciprocal axes of the conventional cell.", "The remaining notes are on the crystal's structure and ground state.", "The gap in r²SCAN+rVV10 is typically 20 to 30% too narrow, by our tests."], "values": {"r²SCAN_gap_without_the_coupling_eV": 1.97, "r²SCAN_gap_with_the_coupling_eV": 1.95, "valence_top_at": "near k = (0.57, 0.36, 0.06)", "conduction_bottom_at": "near k = (0.57, 0, −0.11)", "valence_spin_splitting_meV": 0, "valence_spin_splitting_coefficient_α_eV_Å": 0, "conduction_spin_splitting_meV": 0, "conduction_spin_splitting_coefficient_α_eV_Å": 0}, "structure": {"cell": {"a": 9.913, "b": 8.059, "c": 8.436, "beta": 123.27}, "sites": [["Sr", "8f", 0.1637, 0.2158, 0.1573], ["Se", "4e", 0, 0.9304, 0.25], ["Se", "8f", 0.1321, 0.4668, 0.4019]], "relaxed_in": "r²SCAN+rVV10", "starting_structure": "a calculated one from the Open Quantum Materials Database"}, "ground_state": {"method": "r²SCAN+rVV10", "program": "dft", "energy_above_hull_meV_per_atom": 79, "magnetic_order": "none"}, "notes_on_the_results": {"notes": ["Without the coupling, neither edge is a threefold level that lies clear of the other bands, so no split-off energy is given."]}, "run_times": {"this_property": ["r²SCAN single point, 2 runs (10 atoms): 8 s (36 k-points) and 18 s (144 k-points) on 4 vCPUs (AMD EPYC).", "r²SCAN single point with band energies, 3 runs (10 atoms, 36 k-points): from 10 s (bands at 95 k-points) to 13 s (bands at 90 k-points) on 16 vCPUs (AMD EPYC), summing to 35 s.", "r²SCAN single point with band energies, 2 runs (10 atoms, 36 k-points): 11 s (bands at 15 k-points) and 19 s (bands at 45 k-points) on 4 vCPUs (AMD EPYC).", "r²SCAN+SOC single point with band energies (10 atoms, 36 k-points, with a search for the band edges over many further k-points): 30 s on 16 vCPUs (AMD EPYC).", "Together these used 21 vCPU-minutes."]}}